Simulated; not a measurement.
{"formula": "In4Te3", "space_group": "Pnnm", "property": "an insulator's gap by GW with its levels iterated, and r²SCAN's screening held", "method": {"name": "evGW₀, starting from the crystal as relaxed in r²SCAN+rVV10", "program": "VASP 6.6.1; our DFT code", "as_run": ["evGW₀, by VASP on top of our DFT code's G₀W₀, on the structure that r²SCAN+rVV10 relaxed in our DFT code, without spin–orbit coupling or phonons. The levels in G are iterated, while the orbitals and the screening stay r²SCAN's."], "by_quantity": ["band gap, least direct gap: evGW₀"], "in_general": "The quasiparticle levels are put back into the Green's function until they reproduce themselves, while the orbitals and the screening stay r²SCAN's. That suits s and p semiconductors, and fails where r²SCAN's bands are poor. Spin–orbit coupling and phonons are left out. On nine simple solids it missed measured gaps, with phonons' effect removed, by 0.1 eV on average and 0.4 at worst. Our DFT code calculates the first step and VASP the further cycles. Our own scripts extrapolate the first step in plane waves and k-points, add the cycles' change, and interpolate onto denser bands."}, "notes": ["evGW₀, by VASP on top of our DFT code's G₀W₀, on the structure that r²SCAN+rVV10 relaxed in our DFT code, without spin–orbit coupling or phonons. The levels in G are iterated, while the orbitals and the screening stay r²SCAN's."], "values": {"band_gap_by_evGW₀_in_eV": 0.6, "least_direct_gap_by_evGW₀_in_eV": 0.6}, "structure": {"cell": {"a": 12.838, "b": 15.713, "c": 4.454}, "sites": [["In", "4g", 0.0257, 0.1852, 0], ["In", "4g", 0.1063, 0.4292, 0], ["In", "4g", 0.1456, 0.0375, 0], ["In", "4g", 0.1554, 0.7145, 0], ["Te", "4g", 0.3525, 0.4241, 0], ["Te", "4g", 0.3598, 0.0961, 0], ["Te", "4g", 0.3628, 0.7758, 0]], "relaxed_in": "r²SCAN+rVV10", "starting_structure": "a measured one from the Crystallography Open Database"}, "notes_on_the_results": {"notes": ["Band gap by evGW₀: 0.60 eV, direct, at Γ.", "Between the two edge states r²SCAN gives a gap of 0.34 eV, one step of GW from it gives 0.57 and evGW₀ gives 0.60.", "One step keeps only the share Z of the correction, 0.75 at the top and 0.76 at the bottom, and iterating the levels restores part of the rest.", "Convergence: the first step is our DFT code's, extrapolated in its k-mesh and basis, with a remainder that is fitted to higher cutoffs in small cells. What the cycles add to it is VASP's, on 3 k-points with the screening cut off at 100 eV. The numerical error is about ±0.08 eV, its largest part from the first step's extrapolations.", "Spin–orbit coupling narrows r²SCAN's gap by 0.03 eV, which isn't included."], "on_the_method": {"caveats": ["The numerical error is about ±0.08 eV, its largest part from the first step's extrapolations."], "uncertainty_of_the_calculation": {"band gap": "0.08 eV"}}}, "run_times": {"this_calculation": ["Our DFT code, G₀W₀@r²SCAN quasiparticle energies with their ground state, 3 runs (28 atoms): from 34 s (2 k-points, 2,240 bands, 100 eV screening cutoff) to 1.7 min (2 k-points, 2,459 bands, 105 eV screening cutoff) on 16 vCPUs, summing to 3.6 min.", "Our DFT code, G₀W₀@r²SCAN quasiparticle energies with their ground state, 4 runs (28 atoms): from 95 s (8 k-points, 2,240 bands, 100 eV screening cutoff) to 9.6 min (2 k-points, 8,818 bands, 260 eV screening cutoff) on 60 vCPUs (AMD EPYC), summing to 17 min.", "Our DFT code, r²SCAN+rVV10 single point with band energies, 2 runs (28 atoms, 24 k-points): 9 s (bands at 2 k-points) and 11 s (bands at 7 k-points) on 16 vCPUs (AMD EPYC).", "Our DFT code, r²SCAN single point, 2 runs (28 atoms): 38 s (12 k-points) and 64 s (60 k-points) on 4 vCPUs (Intel Xeon 6975P-C).", "Our DFT code, r²SCAN single point with band energies (28 atoms, 24 k-points, bands at 66 k-points): 4 s on one H100 GPU.", "Our DFT code, r²SCAN single point with band energies, 2 runs (28 atoms, 24 k-points): 25 s (bands at 1 k-point) and 34 s (bands at 4 k-points) on 4 vCPUs.", "Our DFT code, r²SCAN single point with band energies (28 atoms, 20 k-points, bands at 9 k-points): 20 s on 16 vCPUs (Intel Xeon).", "Our DFT code, r²SCAN+SOC single point with band energies, 2 runs (28 atoms, 20 k-points): 43 s (bands at 9 k-points) and 59 s (with a search for the band edges over many further k-points) on 16 vCPUs."]}}